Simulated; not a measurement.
{"formula": "GeSi7", "space_group": "P-43m", "property": "thermal expansion", "method": {"name": "the quasi-harmonic approximation to first order (Grüneisen's relation), by finite displacements in r²SCAN", "program": "The DFT code for the forces and stresses, with our own scripts for the phonons and their sums", "known_error": "In our test of r²SCAN on 31 insulators without moments, mostly simple and all bonded in three dimensions, the mean coefficient near 300 K was typically 9% from the measured one, and nine in ten were within 20%."}, "notes": ["The phonons are frozen waves at 5 special wavevectors, in supercells of up to 32 atoms, with the crystal pulled and pushed by up to 0.8%.", "The modes and the stiffness are kept as at 0 K, so above 300 K a real crystal's coefficient usually rises further than these do.", "The full quasi-harmonic approximation, which lets the crystal soften as it swells and here, as a simplification, takes each frequency as a straight line in the strain, tends to overshoot in insulators.", "The listed modes are at the volume of 0 K, and their Grüneisen parameters are for pressure from all sides. A single mode's is less sure than a group's, above all at a low frequency.", "Left out are defects, melting and other changes of phase, and any anharmonicity beyond the modes' shift with strain.", "A mean coefficient is over the directions, and at one temperature unless a range is named. The bulk moduli are Reuss's bound. Those at 0 and 300 K are the static lattice's at those temperatures' volumes, so they have only the softening that comes from swelling. The modes are grouped by frequency, and their Grüneisen parameters are weighted by heat capacity. Those, the thermal pressures and any compliances are at the volume of 0 K with zero-point motion, and the mean coefficient is the thermal pressure over three times the modulus there.", "Wavevectors q are in the reciprocal axes of the conventional cell."], "values": {"mean_linear_expansion_at_300_K_1e-6_per_K": 3.4, "mean_linear_expansion_by_temperature_1e-6_per_K": {"100 K": 0.2, "200 K": 2.2, "300 K": 3.4, "400 K": 4.0, "500 K": 4.3, "700 K": 4.6, "1000 K": 4.7, "1300 K": 4.8}, "mean_linear_expansion_from_300_to_1000_K_1e-6_per_K": 4.4, "fully_quasi_harmonic_expansion_at_300_K_1e-6_per_K": 3.4, "mean_gruneisen_parameter_at_300_K": 0.57, "mean_frequency_by_third_of_the_modes_cm-1": {"lowest": 145, "middle": 338, "highest": 468}, "gruneisen_parameter_by_third_of_the_modes": {"lowest": -0.3, "middle": 1.0, "highest": 1.3}, "part_of_mean_expansion_by_third_of_the_modes_1e-6_per_K": {"lowest": -0.6, "middle": 1.9, "highest": 2.1}, "thermal_pressure_at_300_K_MPa_per_K": 0.93, "zero_point_swelling_percent_of_volume": 0.47, "volume_at_300_K_Å3_per_atom": 20.56, "density_at_300_K_g_per_cm3": 2.72, "static_bulk_modulus_GPa": 94, "bulk_modulus_at_0_K_GPa": 92, "bulk_modulus_at_300_K_GPa": 92, "heat_capacity_at_constant_pressure_at_300_K_J_per_K_mol_atoms": 20.2, "specific_heat_at_300_K_J_per_g_K": 0.602, "calculated_wavevectors": [{"at": "q = (1/4, 0, 0)", "percent_of_zone": 12.5, "modes_as_cm-1_and_gruneisen_parameter": [[74, 0.2], [74, 0.2], [111, 0.9], [137, -1.0], [137, -1.0], [159, -0.3], [177, -0.69], [177, -0.69], [186, -0.66], [313, 0.99], [327, 1.05], [327, 1.05], [376, 1.13], [383, 1.1], [408, 1.12], [428, 1.35], [428, 1.35], [459, 1.46], [459, 1.46], [459, 1.48], [463, 1.16], [490, 1.13], [490, 1.13], [501, 1.03]]}, {"at": "q = (1/4, 1/4, 0)", "percent_of_zone": 25.0, "modes_as_cm-1_and_gruneisen_parameter": [[83, -0.2], [104, 0.2], [137, 0.2], [141, -0.9], [155, -0.3], [172, -0.57], [176, 0.38], [181, -0.48], [214, -0.24], [294, 1.02], [299, 0.95], [319, 1.09], [367, 1.2], [380, 1.19], [402, 1.09], [425, 1.31], [438, 1.29], [444, 1.34], [461, 1.43], [468, 1.31], [471, 1.38], [482, 1.14], [490, 1.14], [491, 1.14]]}, {"at": "q = (1/2, 1/4, 0)", "percent_of_zone": 25.0, "modes_as_cm-1_and_gruneisen_parameter": [[117, -0.1], [124, -0.1], [137, 0.1], [156, -0.3], [159, -0.1], [172, -0.33], [195, -0.07], [219, -0.17], [234, 0.71], [242, 0.98], [296, 0.97], [298, 1.03], [362, 1.21], [364, 1.24], [402, 1.12], [420, 1.28], [431, 1.29], [458, 1.29], [461, 1.29], [471, 1.34], [472, 1.33], [479, 1.22], [481, 1.26], [481, 1.22]]}, {"at": "q = (1/2, 1/4, 1/4)", "percent_of_zone": 25.0, "modes_as_cm-1_and_gruneisen_parameter": [[102, -0.7], [122, -0.2], [126, -0.7], [132, 0.1], [156, -0.3], [156, -0.5], [174, 0.01], [199, -0.06], [263, 0.82], [269, 0.9], [299, 0.8], [315, 0.74], [371, 1.27], [371, 1.26], [402, 1.13], [424, 1.24], [434, 1.29], [458, 1.22], [462, 1.26], [471, 1.3], [477, 1.32], [481, 1.28], [481, 1.23], [485, 1.23]]}, {"at": "q = (1/2, 1/2, 1/4)", "percent_of_zone": 12.5, "modes_as_cm-1_and_gruneisen_parameter": [[107, -0.7], [107, -0.7], [123, -0.1], [131, -0.8], [133, -0.8], [155, -0.2], [155, -0.2], [158, -0.2], [295, 0.8], [295, 0.8], [297, 0.8], [330, 0.71], [385, 1.19], [385, 1.19], [392, 1.17], [419, 1.24], [448, 1.33], [451, 1.22], [451, 1.22], [478, 1.25], [483, 1.27], [484, 1.25], [484, 1.25], [489, 1.27]]}]}, "structure": {"cell": {"a": 5.469}, "sites": [["Ge", "1a", 0, 0, 0], ["Si", "3c", 0, 0.5, 0.5], ["Si", "4e", 0.2525, 0.2525, 0.2525]], "relaxed_in": "r²SCAN", "starting_structure": "a calculated one from the Materials Project"}, "ground_state": {"method": "r²SCAN", "program": "dft", "energy_above_hull_meV_per_atom": 4, "magnetic_order": "none"}, "notes_on_the_results": {"notes": ["As a check, a set that samples the zone more coarsely (3 special wavevectors, in supercells of up to 32 atoms) gives a mean coefficient of 3.4 × 10⁻⁶/K and a mean Grüneisen parameter of 0.57, both at 300 K. Both sets were chosen by the learned potentials PET-OMAD and PET-MAD, which give 2.4 and 4.3 × 10⁻⁶/K for the mean coefficient at 300 K, on structures that the potentials relaxed and DFT didn't.", "In the coarser set of wavevectors, the Grüneisen parameters of the groups of modes differ by up to 0.02, and their mean frequencies by up to 1%.", "Modes with a negative Grüneisen parameter cancel 18% of what the rest adds to the mean coefficient. In the coarser set that share is 18%.", "In DFT the crystal has no imaginary mode at the wavevectors that were calculated for these numbers, near the volume that zero-point motion gives it. It is stable throughout the zone in the learned potentials PET-OMAD, PET-MAD and PET-OMat, on structures that the potentials relaxed and DFT didn't.", "A separate calculation of its harmonic spectrum, by frozen waves, found no imaginary mode at its own wavevectors.", "The remaining notes are on the crystal's structure and ground state.", "At its size, the gap in r²SCAN is typically 20 to 40% too narrow, by our tests, and can be under half the real one."]}, "run_times": {"this_property": ["The learned potential PET-OMAD, relaxation, and quasi-harmonic phonons in supercells (8-atom unit cell): 60 s on 4 vCPUs (AMD EPYC).", "The learned potential PET-MAD, relaxation, and quasi-harmonic phonons in supercells (8-atom unit cell): 89 s on 4 vCPUs (AMD EPYC).", "The learned potential PET-OMat, relaxation, and quasi-harmonic phonons in supercells (8-atom unit cell): 69 s on 4 vCPUs (Intel Xeon).", "r²SCAN single point, 12 runs: from 5 s (8 atoms, 500 k-points) to 3.2 min (32 atoms, 120 k-points) on 4 vCPUs, summing to 9.2 min.", "r²SCAN single point, 39 runs (32 atoms): from 18 s (80 k-points) to 82 s (90 k-points) on 16 vCPUs, summing to 23 min.", "r²SCAN single point, 13 runs (32 atoms): from 3 s (80 k-points) to 4 s (90 k-points) on one H100 GPU, summing to 46 s.", "Together these used 7.1 vCPU-hours and 46 s of an H100."]}}